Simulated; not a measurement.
{"formula": "CsNa4Cu3Cl12", "space_group": "Im-3", "property": "relaxed structure and formation energy", "method": {"name": "r²SCAN+rVV10", "program": "dft"}, "notes": ["A learned potential took the relaxation's first steps, and DFT finished it. No distortion of lower symmetry was looked for, except any that an order of spins or orbitals brings, so the crystal may be unstable against one.", "The hull is built from a list of measured and predicted phases of these elements, in the same method. Most of those were relaxed by a learned potential and then loosely by DFT, which in a few left the potential's cell as it was.", "In our tests the cohesive energies of 22 transition metals missed by 0.4 eV per atom on average, and a compound carries its elements' errors in proportion.", "The states at the Fermi level are averaged over about 0.1 eV.", "The formation energy is relative to bcc Cs, bcc Na, fcc Cu and Cl₂ molecules.", "Our list of phases has no other structure of this formula, so none was compared.", "Without a U, r²SCAN+rVV10 can turn an insulating oxide or halide with moments into a metal.", "r²SCAN+rVV10 can give a metal moments that are too large, or that the real one lacks, and can choose the wrong order."], "caution": "Some of these results are doubtful; see the notes after them.", "values": {"formation_energy_eV_per_atom": -1.431, "energy_above_hull_meV_per_atom": 51, "cohesive_energy_eV_per_atom": 3.1, "band_gap_eV": 0.0, "states_at_fermi_level_per_eV_per_atom": 0.73, "unenhanced_sommerfeld_coefficient_mJ_per_K2_per_mol_of_atoms": 1.71, "density_g_per_cm3": 2.96, "volume_Å3_per_atom": 23.57, "magnetic_order": "ferrimagnetic", "kind_of_order_is_decided_in_this_method": false, "net_moment_μB_per_formula_unit": 0.67, "dimensions_of_bonding": 3, "is_polar": false, "nearest_neighbours_Å": {"Cu–Cl": 2.24, "Na–Cl": 2.74, "Cs–Cl": 3.66}, "neighbours": {"Cs": "12 Cl at 3.66 Å [distorted CsCl₁₂ icosahedron]", "Na": "6 Cl at 2.74 Å [NaCl₆ octahedron, angles 85 to 95°]", "Cu": "4 Cl at 2.24 Å [CuCl₄ square]", "Cl": "1 Cu at 2.24 Å, 2 Na at 2.74 Å and 1 Cs at 3.66 Å"}, "lowest_mixture_of_other_formulas": [{"formula": "NaCl", "space_group": "Fm-3m", "share_of_atoms": 0.4, "formation_energy_eV_per_atom": -2.147, "structure_is_from": "the Materials Project"}, {"formula": "CuCl2", "space_group": "C2/m", "share_of_atoms": 0.35, "formation_energy_eV_per_atom": -0.804, "structure_is_from": "the Materials Project"}, {"formula": "Cs2CuCl7", "space_group": "I4/mmm", "share_of_atoms": 0.167, "formation_energy_eV_per_atom": -1.306, "structure_is_by_analogy": true}, {"formula": "CsCuCl3", "space_group": "P6_122", "share_of_atoms": 0.083, "formation_energy_eV_per_atom": -1.479, "structure_is_from": "the Materials Project"}], "energy_above_that_mixture_meV_per_atom": 51}, "structure": {"cell": {"a": 9.805}, "sites": [["Cs", "2a", 0, 0, 0], ["Na", "8c", 0.25, 0.25, 0.25], ["Cu", "6b", 0, 0.5, 0.5], ["Cl", "24g", 0, 0.1601, 0.3367]], "relaxed_in": "r²SCAN+rVV10", "before_relaxation": {"source": "a calculated one from the Alexandria database", "space_group": "Im-3", "cell": {"a": 10.069}, "sites": [["Cs", "2a", 0, 0, 0], ["Na", "8c", 0.25, 0.25, 0.25], ["Cu", "6b", 0, 0.5, 0.5], ["Cl", "24g", 0, 0.1567, 0.3388]]}}, "notes_on_the_results": {"notes": ["Through its 6 Cl, Na shares corners with 6 Na (Na–Cl–Na 127°) and 6 Cu. Through its 4 Cl, Cu shares corners with 8 Na. That count leaves out Cs.", "The magnetic order is undecided, since the lowest states are too close to rank with confidence.", "Its Fermi level lies less than 0.1 eV above a gap of about 0.5 eV, with 2 electrons between them for every 20 atoms, and less than 0.1 eV below a gap of about 0.9 eV, with 1 hole between them for every 20 atoms."], "on_the_method": {"known_error": "On compounds with a large volume per atom in our tests, it missed measured formation enthalpies by 0.06 eV per atom and volumes by 1.7% on average. Its competing phases and elements may have used any of our builds. Put on one zero, their energies agreed within 0.13 meV per atom in nine of ten, but about one magnetic run in fifty ended in another state."}}, "run_times": {"relaxation_and_ground_state": ["The learned potential PET-MAD, first guess at the structure, which DFT may not use (20 atoms): 10 s on 4 vCPUs (AMD EPYC).", "r²SCAN+rVV10 single point, 2 runs (20 atoms): 19 s (4×4×4 k-mesh, light settings) and 28 s (3×3×3 k-mesh, spin-polarised) on 4 vCPUs (Intel Xeon).", "r²SCAN+rVV10 single point, 7 runs (spin-polarised): from 9 s (20 atoms, 4×4×4 k-mesh, light settings) to 62 s (20 atoms, 6×6×6 k-mesh) on 16 vCPUs (Intel Xeon), summing to 3.4 min.", "r²SCAN+rVV10 relaxation (20 atoms, 5×5×5 k-mesh, spin-polarised, 5 steps): 48 s on 16 vCPUs (Intel Xeon).", "r²SCAN+rVV10 single point with band energies, 2 runs (20 atoms, 6×6×6 k-mesh, spin-polarised): 78 s (bands at 23 k-points) and 2.4 min (bands at 95 k-points) on 16 vCPUs (Intel Xeon).", "Together these used 2.2 vCPU-hours."]}}